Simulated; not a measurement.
{"property": "binding energies and charge levels of a defect pair", "host": "monoclinic HfO₂", "formula": "HfO2", "space_group": "P2_1/c", "defect": "Ta on a site of Hf next to Zr on a site of Hf", "symbol": "Ta_Hf–Zr_Hf", "method": "The defects' values and the gaps are calculated by DFT, and not measured. The main ones are the hybrid HSE06's, with PBE0's and r²SCAN's beside them where those were obtained. The program is the DFT code, a plane-wave PAW code, at 420 eV, with one mean-value k-point in each supercell. In every functional the cell is held at r²SCAN's lattice, and the host's sites and the distances between them are r²SCAN's. At each charge r²SCAN relaxed many starts in the small cell (sites, bonds made or broken, spins and random moves), and the best of those in the main cell. HSE06 then relaxed the best few at the charges that might be stable, with further starts where a carrier might settle on one atom. PBE0, whose gap is wider, relaxed HSE06's lowest states again. Charged cells have Kumagai and Oba's correction (Phys. Rev. B 89, 195205), by our own code, with the static permittivity. Band edges are the perfect crystal's in the same functional, a hybrid's from a coarse mesh plus r²SCAN's change to a fine one, and they aren't shifted to the measured gap. As a check of the size, r²SCAN's lowest structures were relaxed again in the large cell. There is no spin–orbit coupling, dispersion term or vibrational energy. Each run's spin is collinear and fixed. Open shells with no net spin were tried only on dangling bonds in a covalent crystal, or where some moments had turned over by themselves. Holes on separate anions were mostly tried only with parallel spins, so their net spin is undecided.", "known_error": "Against 60 measured levels of pairs, most of them in Si and none a deep one in an oxide, this method's HSE06 missed by 0.09 eV on average and by at most 0.42, so close levels or spins may be in the wrong order, and 14 of the 60 came out metastable or at or beyond a band's edge. Against 18 measured binding energies HSE06 missed by 0.21 eV on average and by at most 0.74, nearly always binding too strongly. Other functionals' values weren't checked against measurements. Levels in wide-gap oxides and nitrides are probably less sure, since they move with the share of exact exchange. The large cell moved about 95% of r²SCAN's levels and bindings by 0.09 eV or less, though it tends to move a layered host's further. Searching 61 defects again, with three times the random moves, found a lower state in HSE06 for 5 of them, by 0.2 to 0.5 eV, and at 7 of 183 stable charges.", "definitions": "The two parts are nearest neighbours of their kinds of site, and an interstitial lies beside its partner or on an atom beside it. A binding energy is the separate parts' energy less the pair's, so it's positive where they attract. At a fixed charge the parts share it in the cheapest way that their counted states allow, which may leave a hole (h⁺) or an electron (e⁻) to the crystal. At a given Fermi level each has its own stable charge, and electrons come and go at that level. A neutral defect is the lowest of its neutral state and its charged ones with their carriers given to the crystal, at the band's edge or self-trapped. Each charge has the lowest sites, shape and spin that were found for it, so a level may join states on unlike sites. Levels are thermodynamic. Stable charges, structures and unlabelled values are HSE06's. A level at or just beyond an edge is of a localised state, and may lie inside the real gap, above all where HSE06's is too narrow. Another functional's values are for the same charges, from its own valence band, and may lie outside its own gap. They're left out where no such state was obtained in it, or its lowest isn't counted. A state isn't counted if a carrier has over 30% of its weight spread on the far half of the atoms, so shallow, hydrogen-like levels are missing, and such a donor or acceptor shows as charged across the gap. Nor is one in which the host breaks down at an extreme charge, by joining its anions with more holes than the parts bring or by further atoms leaving their sites, though most that have a milder charge's shape do count, as do most pairs with v_O at +2. Such states weren't searched in full. A state's energy is its cell's less the perfect cell's, with its electrons exchanged at the valence band's top and no reservoir for its atoms. Its nearest atoms are in Å from its middle. An atom's moment is the spin in its share of the cell, which can be a neighbour's dangling bond's. A small v is a vacancy.", "band_gap_eV": {"HSE06": 5.69, "PBE0": 6.45, "r2SCAN": 4.59}, "binding_energies": {"at_fixed_charge": [{"reaction": "Ta_Hf(+1) + Zr_Hf(0) → Ta_Hf–Zr_Hf(+1)", "binding_eV": {"HSE06": 0.01, "PBE0": 0.01, "r2SCAN": 0.01, "r2SCAN_in_the_large_cell": 0.01}}, {"reaction": "Ta_Hf(0) + Zr_Hf(0) → Ta_Hf–Zr_Hf(0)", "binding_eV": {"HSE06": 0.01, "PBE0": 0.01, "r2SCAN": 0.03, "r2SCAN_in_the_large_cell": 0.03}}, {"reaction": "Ta_Hf(-1) + Zr_Hf(0) → Ta_Hf–Zr_Hf(-1)", "binding_eV": {"HSE06": 0.04, "PBE0": 0.03, "r2SCAN": 0.05, "r2SCAN_in_the_large_cell": 0.05}}], "by_fermi_level_in_HSE06": [{"fermi_level": "the host's own trapped hole's", "reaction": "Ta_Hf(+1) + Zr_Hf(0) → Ta_Hf–Zr_Hf(+1)", "binding_eV": {"HSE06": 0.01}}, {"fermi_level": "mid-gap", "reaction": "Ta_Hf(+1) + Zr_Hf(0) → Ta_Hf–Zr_Hf(+1)", "binding_eV": {"HSE06": 0.01}}, {"fermi_level": "the conduction band's bottom", "reaction": "Ta_Hf(-1) + Zr_Hf(-1) → Ta_Hf–Zr_Hf(-1) + e⁻", "binding_eV": {"HSE06": -0.07}}], "between_neutral_defects_in_HSE06": {"binding_eV": {"HSE06": 0.01}, "with_their_carriers_in_the_crystal": []}, "further_apart_in_r2SCAN": {"charge": 1, "about": "Some pairings beyond nearest neighbours, on the nearest pair's kinds of site, each relaxed once at its spin, with no search. A negative energy means that it's bound more strongly.", "pairings": [{"sites_apart_Å": 4.54, "energy_above_the_nearest_pair_eV": {"r2SCAN": 0.01}}]}}, "stable_charges_in_HSE06": [1, 0, -1], "charge_transition_levels": [{"transition": "(+1/0)", "above_valence_band_eV": {"HSE06": 4.56, "PBE0": 4.95, "r2SCAN": 3.85, "r2SCAN_in_the_large_cell": 3.84}, "below_conduction_band_in_HSE06_eV": 1.13}, {"transition": "(0/-1)", "above_valence_band_eV": {"HSE06": 5.15, "PBE0": 5.56, "r2SCAN": 4.31, "r2SCAN_in_the_large_cell": 4.32}, "below_conduction_band_in_HSE06_eV": 0.54}], "parts_alone": {"Ta_Hf": {"stable_charges_in_HSE06": [1, 0, -1], "charge_transition_levels": [{"transition": "(+1/0)", "above_valence_band_eV": {"HSE06": 4.55, "PBE0": 4.95, "r2SCAN": 3.86, "r2SCAN_in_the_large_cell": 3.86}, "below_conduction_band_in_HSE06_eV": 1.13}, {"transition": "(0/-1)", "above_valence_band_eV": {"HSE06": 5.18, "PBE0": 5.58, "r2SCAN": 4.34, "r2SCAN_in_the_large_cell": 4.34}, "below_conduction_band_in_HSE06_eV": 0.51}]}, "Zr_Hf": {"stable_charges_in_HSE06": [0, -1], "charge_transition_levels": [{"transition": "(0/-1)", "above_valence_band_eV": {"HSE06": 5.58, "PBE0": 5.99, "r2SCAN": 4.71}, "below_conduction_band_in_HSE06_eV": 0.11}]}}, "states": [{"method": "HSE06", "charge": 1, "stable_for_fermi_levels_eV": [0.0, 4.56], "net_spin_μB": 0, "structure": "One Zr lies on a 7-fold site of Hf, with 7 O at 2.02 to 2.34 Å. One Ta lies on a 7-fold site of Hf, with 7 O at 1.94 to 2.20 Å. Those two atoms are 4.04 Å apart.", "energy_eV": {"HSE06": 17323.34}, "of_which_Kumagai_Oba_correction_eV": -0.044, "nearest_atoms": ["Zr 0.22 -1.53 -1.31", "Ta -0.22 1.53 1.31", "O 0.92 2.94 0.63", "O 1.40 0.45 1.57", "O 1.38 -3.02 -2.02", "O -0.85 0.11 -0.03", "O 1.92 -0.42 -1.01", "O 0.49 2.14 3.14", "O -1.73 2.59 2.23", "O 0.95 -2.17 0.60", "O -0.46 -0.04 -2.69", "O -1.36 -2.62 -0.32", "O -1.33 2.52 -0.29", "O -1.27 0.00 2.50", "O -0.93 -2.57 -2.94"]}, {"method": "HSE06", "charge": 0, "stable_for_fermi_levels_eV": [4.56, 5.15], "net_spin_μB": 1, "structure": "One Ta lies on a 7-fold site of Hf, with 7 O at 2.01 to 2.23 Å. One Zr lies on a 7-fold site of Hf, with 7 O at 2.04 to 2.27 Å. Those two atoms are 3.39 Å apart. Its largest moments, in μB, are 0.67 on Ta.", "energy_eV": {"HSE06": 17327.895}, "of_which_Kumagai_Oba_correction_eV": 0, "nearest_atoms": ["Ta 1.09 1.28 0.22", "Zr -1.09 -1.28 -0.22", "O 2.25 2.75 -0.51", "O 2.76 0.15 0.49", "O -2.31 0.18 0.52", "O 1.82 1.91 2.06", "O -2.82 -2.40 -0.51", "O -0.46 2.38 1.18", "O -1.85 -0.65 -2.11", "O 0.52 -0.20 -1.21", "O -0.45 -2.79 1.19", "O 0.04 -0.26 1.42", "O -0.02 2.31 -1.42", "O -0.02 -2.88 -1.44"]}, {"method": "HSE06", "charge": -1, "stable_for_fermi_levels_eV": [5.15, 5.69], "net_spin_μB": 2, "structure": "One Ta lies on a 7-fold site of Hf, with 7 O at 2.09 to 2.25 Å. One Zr lies on a 7-fold site of Hf, with 7 O at 2.05 to 2.29 Å. Those two atoms are 3.33 Å apart. Its largest moments, in μB, are 1.21 on Ta.", "energy_eV": {"HSE06": 17333.046}, "of_which_Kumagai_Oba_correction_eV": 0.219, "nearest_atoms": ["Ta 1.05 1.27 0.23", "Zr -1.05 -1.27 -0.23", "O -2.31 0.17 0.53", "O 2.82 0.18 0.48", "O -2.80 -2.40 -0.51", "O 2.31 2.79 -0.53", "O 1.85 1.94 2.07", "O -1.85 -0.63 -2.10", "O 0.52 -0.25 -1.27", "O -0.43 -2.81 1.18", "O -0.53 2.40 1.25", "O 0.05 -0.30 1.43", "O -0.05 2.32 -1.43", "O 0.00 -2.89 -1.43"], "next_state_found": {"method": "HSE06", "higher_by_eV": {"HSE06": 0.04}, "net_spin_μB": 2, "structure": "One Ta lies on a 7-fold site of Hf, with 7 O at 2.09 to 2.26 Å. One Zr lies on a 7-fold site of Hf, with 7 O at 2.06 to 2.25 Å. Those two atoms are 4.04 Å apart. Its largest moments, in μB, are 1.24 on Ta."}}, {"method": "HSE06", "charge": -2, "stable_for_fermi_levels_eV": null, "net_spin_μB": 1, "structure": "One Ta lies on a 7-fold site of Hf, with 7 O at 2.12 to 2.25 Å. One Zr lies on a 7-fold site of Hf, with 7 O at 2.10 to 2.32 Å. Those two atoms are 3.15 Å apart. Its largest moments, in μB, are 0.96 on Ta and -0.23 on Zr.", "energy_eV": {"HSE06": 17338.754}, "of_which_Kumagai_Oba_correction_eV": 0.609}, {"method": "HSE06", "charge": -3, "stable_for_fermi_levels_eV": null, "net_spin_μB": 0, "structure": "One Ta lies on a 7-fold site of Hf, with 7 O at 2.01 to 2.53 Å and 1 Zr at 2.73 Å. One Zr lies 0.43 Å from a 7-fold site of Hf, with 7 O at 2.06 to 2.60 Å and 1 Ta at 2.73 Å. Those two atoms are 2.73 Å apart.", "energy_eV": {"HSE06": 17344.47}, "of_which_Kumagai_Oba_correction_eV": 1.181}, {"method": "HSE06", "charge": -4, "stable_for_fermi_levels_eV": null, "net_spin_μB": 1, "structure": "One Zr lies on a 7-fold site of Hf, with 7 O at 2.08 to 2.32 Å. One Ta lies 0.56 Å from a 7-fold site of Hf, with 7 O at 2.09 to 2.83 Å and 1 Hf at 2.85 Å. Those two atoms are 2.86 Å apart. Its largest moments, in μB, are 0.54 on Ta and 0.18 on Hf.", "energy_eV": {"HSE06": 17350.829}, "of_which_Kumagai_Oba_correction_eV": 1.893}, {"method": "HSE06", "charge": -5, "stable_for_fermi_levels_eV": null, "net_spin_μB": 0, "structure": "One Ta lies between the sites, with 4 O at 1.93 to 2.60 Å. One Zr lies on a 7-fold site of Hf, with 7 O at 1.95 to 2.35 Å. A 7-fold site of Hf is empty, 1.16 Å from the Ta and 3.30 Å from the Zr. Those two atoms are 4.29 Å apart. Of the host's other atoms, these have drawn together: O–Hf from 3.57 to 2.87 Å.", "energy_eV": {"HSE06": 17356.755}, "of_which_Kumagai_Oba_correction_eV": 2.564}], "search": {"charges_tried": [-5, -4, -3, -2, -1, 0, 1, 2, 3], "r2SCAN_relaxations_in_the_small_cell": 468, "r2SCAN_relaxations_in_the_main_cell": 54, "HSE06_relaxations": 31}, "host_crystal": {"lattice": "relaxed in r²SCAN", "primitive_cell_Å": ["5.1140 0.0000 -0.0063", "0.0000 5.1815 0.0000", "-0.8642 0.0000 5.2243"], "atoms_Å": ["Hf 0.8923 0.2168 1.5230", "Hf 3.3574 4.9648 3.6950", "Hf 3.7896 2.8075 1.0828", "Hf 0.4602 2.3740 4.1351", "O -0.1845 3.8465 2.7241", "O 4.4343 1.3350 2.4938", "O 4.0022 1.2557 5.1060", "O 0.2476 3.9258 0.1120", "O 1.6318 0.8613 3.4243", "O 2.6180 4.3202 1.7937", "O 2.1859 3.4521 4.4058", "O 2.0639 1.7294 0.8121"], "static_permittivity_in_r2SCAN_xx_yy_zz": [19.8, 18.3, 15.0], "supercells": {"small": {"atoms": 96, "nearest_image_Å": 10.6}, "main": {"atoms": 144, "nearest_image_Å": 12.4, "matrix": [[-1, 2, -1], [1, 2, 1], [2, -1, -1]], "k_point": [0.23, -0.23, -0.208]}, "large": {"atoms": 288, "nearest_image_Å": 15.9}}}, "notes_on_the_results": {"notes_with_values_in_HSE06_unless_they_name_another_method": ["In HSE06 the host traps a hole by itself, 0.10 eV from the band's edge, so a further one that a defect holds no more than 0.05 eV deeper isn't counted."]}, "run_times": ["search of many r²SCAN relaxations, four at a time, in the small cell, 12 runs (96 atoms): 1,482 to 4,021 s each on 16 vCPUs (AMD EPYC, Intel Xeon).", "r²SCAN relaxation, in the main cell, 56 runs: 78 to 601 s each on 8 vCPUs (AMD EPYC, Intel Xeon).", "HSE06 band edges, in the primitive cell (12 atoms): 17 s on 32 vCPUs (AMD EPYC).", "r²SCAN band edges, in the primitive cell, 2 runs (12 atoms): 8 to 42 s each on 32 vCPUs (AMD EPYC).", "HSE06 relaxation, in the main cell, 32 runs: 7 to 49 s each on one H100.", "r²SCAN relaxation, in the large cell: 94 s on 32 vCPUs (AMD EPYC).", "r²SCAN relaxation, in the large cell, 5 runs: 8 to 15 s each on one H100.", "PBE0 relaxation, in the main cell, 7 runs: 6 to 20 s each on one H100.", "PBE0 band edges, in the primitive cell (12 atoms): 15 s on 32 vCPUs (AMD EPYC)."]}